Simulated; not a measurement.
{"formula": "Li2CdSnS4", "space_group": "Pmn2_1", "property": "electric field gradients and quadrupole couplings", "method": {"name": "r²SCAN", "program": "dft", "known_error": "In our tests on 74 crystals, 83 quadrupole couplings of various elements lay typically 10% from the measured ones, and within 25% four times in five, though small ones can be far off."}, "notes": ["The gradients are for atoms at rest. Vzz is the tensor's principal value of largest size. A coupling is the size of eQVzz/h, for the isotope's tabulated quadrupole moment Q (Stone, IAEA, INDC(NDS)-0833, 2021). A site's number counts its element's sites in the structure's order.", "Spin–orbit coupling is left out, which can move the gradients at and beside Sn. In our tests it moved some heavy elements' by next to nothing, and Bi's in Bi₂Se₃ by over half.", "The remaining notes are on the crystal's structure and ground state.", "The gap in r²SCAN is typically 20 to 30% too narrow, by our tests."], "structure": {"cell": {"a": 8, "b": 6.988, "c": 6.536}, "sites": [["Li", "4b", 0.2482, 0.1684, 0], ["Cd", "2a", 0, 0.3419, 0.5], ["Sn", "2a", 0, 0.6698, 0.9977], ["S", "2a", 0, 0.3424, 0.1089], ["S", "2a", 0, 0.6847, 0.63], ["S", "4b", 0.2408, 0.8375, 0.1257]], "relaxed_in": "r²SCAN", "starting_structure": "a measured one from the Crystallography Open Database"}, "values": {"sites": {"Li": {"Vzz_1e21_V_per_m2": -0.022, "asymmetry": 0.78, "Vzz_axis": "at 66° to its shortest bond (to S)", "isotope": "7Li", "quadrupole_coupling_size_MHz": 0.021, "highest_NQR_line_MHz": 0.012}, "Cd": {"Vzz_1e21_V_per_m2": 1.38, "asymmetry": 0.32}, "Sn": {"Vzz_1e21_V_per_m2": -0.47, "asymmetry": 0.61}, "S1": {"Vzz_1e21_V_per_m2": 13.1, "asymmetry": 0.69, "isotope": "33S", "quadrupole_coupling_size_MHz": 22.0, "highest_NQR_line_MHz": 11.9}, "S2": {"Vzz_1e21_V_per_m2": 13.1, "asymmetry": 0.68, "isotope": "33S", "quadrupole_coupling_size_MHz": 22.0, "highest_NQR_line_MHz": 11.8}, "S3": {"Vzz_1e21_V_per_m2": 12.8, "asymmetry": 0.66, "isotope": "33S", "quadrupole_coupling_size_MHz": 21.5, "highest_NQR_line_MHz": 11.5}}}, "ground_state": {"method": "r²SCAN", "program": "dft", "energy_above_hull_meV_per_atom": 0, "magnetic_order": "none"}, "run_times": {"this_property": ["r²SCAN single point with electric field gradients (16 atoms, 120 k-points): 22 s on 4 vCPUs (AMD EPYC)."]}}